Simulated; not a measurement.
{"formula": "TlV4O8", "space_group": "Cm", "property": "band gap", "method": {"name": "HSE06, without phonons or spin–orbit coupling, but for the values that name the coupling", "program": "dft", "known_error": "In our tests on seven magnetic oxides of Ti or V, HSE06's gap was 0.9 to 2.2 eV wider than the measured one."}, "notes": ["The least direct gap is taken within one spin.", "HSE06's band edges were sought on its k-mesh, at points where the ground state's bands lie at or near their edges, and where its own levels pointed to a narrower gap. So a place that symmetry doesn't fix is usually taken from those bands, and is only rough.", "HSE06 can hold up moments and open a false gap in a compound that is really a metal, as many with one d electron or a mixed valence are.", "That is with the moments along c, and is only an estimate, since a magnet's band edges may be other states in the two methods.", "Coordinates of k are in the reciprocal axes of the conventional cell.", "The remaining notes are on the crystal's structure and ground state.", "r²SCAN+U can choose the wrong magnetic order, or give one to a crystal that really has none."], "structure": {"cell": {"a": 13.935, "b": 3.034, "c": 9.821, "beta": 134.46}, "sites": [["Tl", "2a", 0, 0, 0], ["V", "2a", 0.1547, 0, 0.8076], ["V", "2a", 0.3392, 0, 0.4928], ["V", "2a", 0.6542, 0, 0.492], ["V", "2a", 0.8389, 0, 0.1724], ["O", "2a", 0.0313, 0, 0.3555], ["O", "2a", 0.2905, 0, 0.6263], ["O", "2a", 0.3333, 0, 0.2958], ["O", "2a", 0.3437, 0, 0.0452], ["O", "2a", 0.659, 0, 0.6839], ["O", "2a", 0.6608, 0, 0.9553], ["O", "2a", 0.7005, 0, 0.3522], ["O", "2a", 0.9584, 0, 0.6258]], "relaxed_in": "r²SCAN+U (U = 1 eV on V)", "starting_structure": "a calculated one from the Alexandria database"}, "values": {"band_gap_eV": 1.43, "gap_type": "indirect, but nearly direct", "valence_top_at": "near k = (1, 0.4, 0)", "conduction_bottom_at": "zone-boundary point k = (0, 0, 0.5)", "least_direct_gap_eV": 1.45, "least_direct_gap_at": "zone-boundary point k = (0.5, 0.5, −0.5)", "band_gap_with_spin_orbit_eV": 1.42, "sizes_of_the_largest_moments_within_atomic_spheres_μB": {"V": 1.47}}, "ground_state": {"method": "r²SCAN+U", "program": "dft", "energy_above_hull_meV_per_atom": 2, "band_gap_eV": 0.42, "band_gap_with_spin_orbit_eV": 0.41, "magnetic_order": "ferromagnetic"}, "notes_on_the_results": {"notes": ["Both edges belong to the majority spin.", "The gap with spin–orbit coupling is HSE06's, less the 0.01 eV that the coupling takes from the gap in r²SCAN+U on this structure.", "The coupling changes the ground state's gap by at most a third, and on average narrows its direct gaps by under a third of the least one, so the bands are taken not to be inverted by it."]}, "run_times": {"this_property": ["HSE06 single point with band energies (13 atoms, 60 k-points, bands at 6 k-points, spin-polarised): 51 s on 16 vCPUs (AMD EPYC 9R45)."]}}